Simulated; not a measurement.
{"material": "AlN with In on 8.33% of the cation sites and Gd on 8.33% of the cation sites, stress-free", "series": ["AlN with 4 X on cation sites and 4 Gd on cation sites, in a cell of 48 formula units, stress-free: the element X changes", "AlN with 4 In on cation sites and 4 X on cation sites, in a cell of 48 formula units, stress-free: the element X changes", "AlN with n In on cation sites and n Gd on cation sites, in a cell of 48 formula units, stress-free: the number n changes"], "method": "Plane-wave PAW DFT in our DFT code, with static nuclei, in a neutral periodic cell of 48 formula units, Al40In4Gd4N48. Structures were searched with the learned potential PET-MAD, which also proposed the steps, and relaxed on r²SCAN+rVV10's forces at the k-point (¼, ¼, ¼). Values in r²SCAN, PBEsol and LDA are each relaxed again in that functional, on its own lattice, and HSE06's are single points on the r²SCAN+rVV10 structures. Energies, gaps and charges are taken on four k-points that include Γ, after a search for lower electronic states, which also tries spin in the main method, and in the others if the gap is narrow. A gap is between the last filled and the first empty level there, a defect's included. The smooth cutoff is centred at 570 eV, or 510 eV in HSE06. The cell's size and c/a are free, and it keeps its hexagonal or cubic shape. The cations are in one fixed quasi-random arrangement. The 4f shell of Gd is held in the core. Coordinations are Hoppe's effective ones, with their weighted bond lengths. The layered structure is the wurtzite's own cell, relaxed with each column's mean buckling held at zero, so it needn't be a minimum. Rock salt and zinc blende have a quasi-random arrangement of their own. Two cells' levels are lined up by the mean electrostatic potential at their N atoms. There is no vibrational, surface or interface energy.", "known_errors": ["The checks against measurements give mean differences, for r²SCAN+rVV10 unless another method is named. Our marks were set beforehand. A value's is in brackets, and changes between compositions or stresses have to be within 50% of their size, with 80% going the right way.", "The lattice constant a, against AlScN and GaScN films: 0.8% off on 13 values (mark 1%); the changes are 31% off; 9 of 9 go the right way. This met our marks.", "The ratio c/a, against AlScN, AlBN, GaScN and ZnMgO films: 0.9% off on 20 values (mark 1.5%); the changes are 33% off; 12 of 12 go the right way. This met our marks.", "The HSE06 gap, against AlScN, AlBN, AlYN and ZnMgO films: 12% off on 13 values (mark 10%); the changes are 39% off; 7 of 8 go the right way. This missed our marks.", "The dopant's share past which rock salt is lower than wurtzite, against where it first appears in films: 33% off on 4 values (mark 25%). This missed our marks. It's 49% against 35 to 40% in AlScN, 37% against 58% in ZnMgO, and 19% against 30% in AlCrN.", "Other dopants weren't checked, nor the effects of vacancies or strain.", "VASP's r²SCAN+rVV10 differs by 1% on 7 energies (of 339 meV per formula unit on average).", "In undoped crystals, on 33 energies (of 350 meV per formula unit on average), the differences from the RPA are 3% for r²SCAN+rVV10, 5% for r²SCAN, 9% for PBEsol, 6% for LDA and 4% for HSE06.", "A doped cell's stress-free phases are searched twice, the second time harder. So a lower form may remain.", "Another quasi-random arrangement of the dopants changed 36 energies between phases by 5% on average, and 27 meV per formula unit at most."], "energy_over_the_wurtzite_phase_meV_per_formula_unit": {"layered hexagonal (held flat)": {"r²SCAN+rVV10": 279.0, "r²SCAN": 288.1, "PBEsol": 238.4, "LDA": 240.6, "HSE06": 276.7, "methods_agree_on_the_sign": "yes"}, "rock salt": {"r²SCAN+rVV10": 440.8, "r²SCAN": 483.7, "PBEsol": 344.8, "LDA": 340.5, "HSE06": 444.8, "methods_agree_on_the_sign": "yes"}, "zinc blende": {"r²SCAN+rVV10": 49.6, "r²SCAN": 49.8, "PBEsol": 45.4, "LDA": 45.8, "HSE06": 54.0, "methods_agree_on_the_sign": "yes"}}, "lowest_of_these": {"r²SCAN+rVV10": "wurtzite", "r²SCAN": "wurtzite", "PBEsol": "wurtzite", "LDA": "wurtzite", "HSE06": "wurtzite"}, "changes": {"from": "AlN, stress-free", "the layered hexagonal (held flat) phase's energy over the wurtzite phase's, in meV per formula unit": {"r²SCAN+rVV10": 61.6, "r²SCAN": 60.7, "PBEsol": 53.7, "LDA": 59.4, "HSE06": 60.8, "methods_agree_on_the_sign": "yes"}, "the rock salt phase's energy over the wurtzite phase's, in meV per formula unit": {"r²SCAN+rVV10": 139.9, "r²SCAN": 141.5, "PBEsol": 136.1, "LDA": 146.5, "HSE06": 154.4, "methods_agree_on_the_sign": "yes"}, "the zinc blende phase's energy over the wurtzite phase's, in meV per formula unit": {"r²SCAN+rVV10": 1.7, "r²SCAN": 1.5, "PBEsol": 0.9, "LDA": 0.7, "HSE06": 1.7, "methods_agree_on_the_sign": "too close to tell"}, "the wurtzite phase's gap, in eV": {"r²SCAN+rVV10": -1.51, "r²SCAN": -1.51, "PBEsol": -1.33, "LDA": -1.45, "HSE06": -1.46, "methods_agree_on_the_sign": "yes"}, "the wurtzite phase's last filled and first empty levels, in eV": {"HSE06": [0.44, -1.02]}}, "phases": {"wurtzite": {"search": "PET-MAD relaxed 51 starts, of which 51 kept this phase, and r²SCAN+rVV10 refined 2.", "r²SCAN+rVV10": {"a_A": 3.199, "c_A": 5.105, "c_over_a": 1.596, "mean_u": 0.3828, "least_and_most_buckling_of_a_column_A": [0.3, 0.7], "volume_per_cation_site_A3": 22.63, "by_element": {"Al": {"coordination": 4.0, "bond_A": 1.905, "bader_charge_e": 2.49}, "In": {"coordination": 4.0, "bond_A": 2.128, "bader_charge_e": 1.54}, "Gd": {"coordination": 4.0, "bond_A": 2.22, "bader_charge_e": 1.85}, "N": {"coordination": 3.7, "bond_A": 1.921, "bader_charge_e": -2.36}}}, "r²SCAN": {"a_A": 3.204, "c_A": 5.114}, "PBEsol": {"a_A": 3.206, "c_A": 5.111}, "LDA": {"a_A": 3.18, "c_A": 5.07}, "gap_eV": {"r²SCAN+rVV10": 3.38, "r²SCAN": 3.39, "PBEsol": 2.78, "LDA": 2.97, "HSE06": 4.17}}, "layered hexagonal (held flat)": {"r²SCAN+rVV10": {"a_A": 3.383, "c_A": 4.36, "c_over_a": 1.289, "mean_u": 0.5, "least_and_most_buckling_of_a_column_A": [0.0, 0.0], "volume_per_cation_site_A3": 21.61, "by_element": {"Al": {"coordination": 4.3, "bond_A": 1.954, "bader_charge_e": 2.51}, "In": {"coordination": 4.8, "bond_A": 2.155, "bader_charge_e": 1.64}, "Gd": {"coordination": 4.8, "bond_A": 2.239, "bader_charge_e": 1.86}, "N": {"coordination": 4.1, "bond_A": 1.974, "bader_charge_e": -2.38}}}, "r²SCAN": {"a_A": 3.387, "c_A": 4.372}, "PBEsol": {"a_A": 3.395, "c_A": 4.35}, "LDA": {"a_A": 3.368, "c_A": 4.311}, "gap_eV": {"r²SCAN+rVV10": 2.78, "r²SCAN": 2.79, "PBEsol": 2.26, "LDA": 2.47, "HSE06": 3.49}, "last_filled_and_first_empty_levels'_shifts_from_the_wurtzite_phase_eV": {"HSE06": [0.91, 0.23]}}, "rock salt": {"search": "PET-MAD relaxed 51 starts, of which 51 kept this phase, and r²SCAN+rVV10 refined 2.", "r²SCAN+rVV10": {"a_A": 4.208, "volume_per_cation_site_A3": 18.63, "by_element": {"Al": {"coordination": 5.6, "bond_A": 2.052, "bader_charge_e": 2.52}, "Gd": {"coordination": 5.9, "bond_A": 2.281, "bader_charge_e": 1.89}, "In": {"coordination": 5.7, "bond_A": 2.199, "bader_charge_e": 1.7}, "N": {"coordination": 5.5, "bond_A": 2.072, "bader_charge_e": -2.4}}}, "r²SCAN": {"a_A": 4.215}, "PBEsol": {"a_A": 4.213}, "LDA": {"a_A": 4.178}, "gap_eV": {"r²SCAN+rVV10": 3.11, "r²SCAN": 3.15, "PBEsol": 2.64, "LDA": 2.58, "HSE06": 3.86}, "last_filled_and_first_empty_levels'_shifts_from_the_wurtzite_phase_eV": {"HSE06": [0.61, 0.29]}}, "zinc blende": {"search": "PET-MAD relaxed 51 starts, of which 51 kept this phase, and r²SCAN+rVV10 refined 2.", "r²SCAN+rVV10": {"a_A": 4.492, "volume_per_cation_site_A3": 22.66, "by_element": {"Al": {"coordination": 4.0, "bond_A": 1.905, "bader_charge_e": 2.49}, "Gd": {"coordination": 4.0, "bond_A": 2.217, "bader_charge_e": 1.84}, "In": {"coordination": 4.0, "bond_A": 2.132, "bader_charge_e": 1.48}, "N": {"coordination": 3.7, "bond_A": 1.922, "bader_charge_e": -2.35}}}, "r²SCAN": {"a_A": 4.499}, "PBEsol": {"a_A": 4.499}, "LDA": {"a_A": 4.463}, "gap_eV": {"r²SCAN+rVV10": 3.34, "r²SCAN": 3.35, "PBEsol": 2.76, "LDA": 2.93, "HSE06": 4.09}, "last_filled_and_first_empty_levels'_shifts_from_the_wurtzite_phase_eV": {"HSE06": [-0.18, -0.26]}}}, "r²SCAN+rVV10_structure_of_the_wurtzite_phase": {"cell_A": [[9.598, 0.0, 0.0], [0.0, 11.083, 0.0], [0.0, 0.0, 10.21]], "fractional_positions": {"Al": "0.0017 0.0010 0.9992; 0.1630 0.2464 0.9986; 0.9975 0.1608 0.2479; 0.1631 0.4075 0.2435; 0.9938 0.0004 0.5000; 0.1555 0.2487 0.4970; 0.9987 0.1653 0.7493; 0.1589 0.4097 0.7566; 0.0081 0.5049 0.9946; 0.1579 0.7564 0.0001; 0.0046 0.6767 0.2472; 0.1598 0.9263 0.2462; 0.9955 0.4999 0.5085; 0.1577 0.7586 0.5018; 0.9973 0.6685 0.7504; 0.1594 0.9220 0.7534; 0.3290 0.0011 0.0000; 0.5001 0.2474 0.0037; 0.3296 0.1715 0.2450; 0.5075 0.3989 0.2453; 0.5083 0.2440 0.4940; 0.3297 0.1636 0.7519; 0.3305 0.4876 0.0083; 0.4988 0.7551 0.9941; 0.4997 0.9282 0.2521; 0.5053 0.7571 0.5129; 0.5004 0.9222 0.7510; 0.8344 0.2481 0.9936; 0.6707 0.1597 0.2538; 0.6740 0.9978 0.5002; 0.8335 0.2482 0.5084; 0.6684 0.1632 0.7459; 0.8388 0.4166 0.7528; 0.6654 0.4989 0.9948; 0.8418 0.7514 0.9946; 0.8414 0.9195 0.2526; 0.6747 0.4984 0.5141; 0.8354 0.7493 0.5089; 0.6733 0.6716 0.7525; 0.8377 0.9168 0.7469", "In": "0.3304 0.0037 0.4968; 0.5025 0.4056 0.7528; 0.3271 0.6717 0.7557; 0.6687 0.9999 0.0007", "Gd": "0.3268 0.6691 0.2351; 0.3323 0.4929 0.4877; 0.8446 0.4133 0.2494; 0.6671 0.6746 0.2502", "N": "0.9984 0.0037 0.1867; 0.1580 0.2446 0.1857; 0.9937 0.1633 0.4391; 0.1321 0.4048 0.4271; 0.9983 0.0036 0.6875; 0.1637 0.2471 0.6886; 0.9998 0.1647 0.9362; 0.1651 0.4106 0.9426; 0.0312 0.5199 0.1773; 0.1457 0.7723 0.1814; 0.9979 0.6647 0.4400; 0.1463 0.9160 0.4317; 0.0028 0.5015 0.6967; 0.1460 0.7634 0.6879; 0.0027 0.6672 0.9346; 0.1651 0.9197 0.9403; 0.3299 0.0063 0.1933; 0.5051 0.2356 0.1901; 0.3302 0.1893 0.4312; 0.5341 0.4032 0.4333; 0.3286 0.9987 0.7052; 0.4985 0.2265 0.6794; 0.3324 0.1678 0.9418; 0.4980 0.4129 0.9579; 0.3366 0.4657 0.1974; 0.4990 0.7815 0.1717; 0.3330 0.6938 0.4594; 0.5170 0.9136 0.4381; 0.3153 0.4897 0.7018; 0.5146 0.7602 0.6976; 0.3284 0.6617 0.9721; 0.4834 0.9147 0.9329; 0.6718 0.9976 0.2090; 0.8324 0.2259 0.1786; 0.6737 0.1620 0.4425; 0.8343 0.4149 0.4701; 0.6707 0.9985 0.6913; 0.8338 0.2492 0.6955; 0.6648 0.1820 0.9301; 0.8389 0.4180 0.9456; 0.6503 0.4899 0.1751; 0.8547 0.7638 0.1791; 0.6671 0.6649 0.4708; 0.8351 0.9119 0.4428; 0.6810 0.5070 0.7001; 0.8366 0.7520 0.6943; 0.6685 0.6693 0.9439; 0.8505 0.9113 0.9313"}}, "run_times": ["one phase's search with PET-MAD, and its r²SCAN+rVV10 relaxations in our DFT code, 6 runs (96 atoms): 106 to 252 s each on 8 vCPUs (AMD EPYC, AMD EPYC 9755, Intel Xeon).", "one route's r²SCAN+rVV10 relaxations and elastic bands in our DFT code, with starts and steps from PET-MAD (96 atoms): 678 s on 8 vCPUs (AMD EPYC 9755).", "r²SCAN+rVV10 single points in our DFT code, with a search for lower electronic states and Bader charges (96 atoms): 688 s on 8 vCPUs (AMD EPYC 9755).", "the phases, bands and saddle relaxed again in r²SCAN, in our DFT code, with steps from PET-MAD (96 atoms): 514 s on 8 vCPUs (AMD EPYC 9755).", "r²SCAN single points in our DFT code, with a search for lower electronic states (96 atoms): 269 s on 8 vCPUs (AMD EPYC 9755).", "the phases, bands and saddle relaxed again in PBEsol, in our DFT code, with steps from PET-MAD (96 atoms): 394 s on 8 vCPUs (AMD EPYC 9755).", "PBEsol single points in our DFT code, with a search for lower electronic states (96 atoms): 202 s on 8 vCPUs (AMD EPYC 9755).", "the phases, bands and saddle relaxed again in LDA, in our DFT code, with steps from PET-MAD (96 atoms): 349 s on 8 vCPUs (AMD EPYC 9755).", "LDA single points in our DFT code, with a search for lower electronic states (96 atoms): 195 s on 8 vCPUs (AMD EPYC 9755).", "HSE06 single points in our DFT code, with a search for lower electronic states (96 atoms): 35 s on one H100."]}